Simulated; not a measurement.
{"formula": "Mn2PtO6", "space_group": "P321", "property": "band gap and magnetic moments under pressure", "method": {"name": "r²SCAN+U (U = 1.7 eV on Mn), from cells of slightly less and more volume with the shape and atoms relaxed, at 0 K", "program": "dft", "known_error": "In our tests of r²SCAN on nine mostly stiff crystals without moments, the gap's dE/d ln V was on average 1.0 eV from the measured one and its dE/dP 7 meV per GPa, though a soft crystal's error per GPa can be many times that, and those tests say nothing of a magnet's slopes."}, "notes": ["The slopes leave out spin–orbit coupling, which can change them.", "The remaining notes are on the crystal's structure and ground state.", "In our tests on oxides, the gap in r²SCAN with a U missed measured ones by 0.5 eV on average, and was about as often too wide as too narrow.", "r²SCAN+U can choose the wrong magnetic order, or give one to a crystal that really has none."], "structure": {"cell": {"a": 8.405, "c": 4.26}, "sites": [["Mn", "3e", 0.3487, 0, 0], ["Mn", "3f", 0.6822, 0, 0.5], ["Pt", "1a", 0, 0, 0], ["Pt", "2d", "1/3", "2/3", 0.492], ["O", "6g", 0.1064, 0.231, 0.2404], ["O", "6g", 0.1029, 0.5662, 0.2469], ["O", "6g", 0.2198, 0.7836, 0.738]], "relaxed_in": "r²SCAN+U (U = 1.7 eV on Mn)", "starting_structure": "a calculated one from the Alexandria database"}, "values": {"gap_slope_with_pressure_meV_per_GPa": 25.0, "gap_slope_with_log_volume_eV": -5.53, "least_direct_gap_slope_with_log_volume_eV": -5.41, "log_moment_slope_with_log_volume": 0.83, "hydrostatic_bulk_modulus_GPa": 222}, "ground_state": {"method": "r²SCAN+U", "program": "dft", "energy_above_hull_meV_per_atom": 69, "band_gap_eV": 0.63, "band_gap_with_spin_orbit_eV": 0.62, "magnetic_order": "ferrimagnetic"}, "notes_on_the_results": {"notes": ["With 2% less and more volume (steps of 0.02 in ln V), and the shape and atoms relaxed, in the same magnetic order, the pressure changes by +4.69 and −4.18 GPa, which is a bulk modulus of 222 GPa. Each 1% of volume changes a by 0.25% and c by 0.49%.", "The r²SCAN+U gap changes by +108 meV when squeezed and by −113 meV when stretched, so dE/d ln V is −5.53 eV and dE/dP is 25.0 meV per GPa.", "The least direct gap changes by +107 meV when squeezed and by −110 meV when stretched, so its dE/d ln V is −5.41 eV and its dE/dP is 24.4 meV per GPa.", "The integral of the spin density's size, which is 0.72 μB per atom, changes by −1.56% when squeezed and by +1.75% when stretched, so d ln m/d ln V is 0.83.", "The remaining notes are on the crystal's structure and ground state.", "Its opposed Mn moments are equal, as in an antiferromagnet, and it counts as ferrimagnetic only because no symmetry relates their sites."]}, "run_times": {"this_property": ["r²SCAN+U relaxation in a fixed cell, 5 runs (27 atoms, 180 k-points, spin-polarised): from 37 s (2 steps) to 66 s (4 steps) on 16 vCPUs (AMD EPYC), summing to 4.4 min.", "r²SCAN+U single point with band energies, 3 runs (27 atoms, 180 k-points, bands at 25 k-points, spin-polarised): 28 to 29 s each on 16 vCPUs (AMD EPYC), summing to 86 s.", "Together these used 94 vCPU-minutes."]}}